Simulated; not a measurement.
{"formula": "LaBiO2S", "space_group": "P3m1", "property": "band gap", "method": {"name": "HSE06, without phonons or spin–orbit coupling, but for the values that name the coupling", "program": "dft", "known_error": "In our tests on 56 compounds of Tl, Pb or Bi, HSE06 without spin–orbit coupling missed the measured gap by 0.5 eV on average, and was usually too wide."}, "notes": ["HSE06's band edges were sought on its k-mesh, at points where the ground state's bands lie at or near their edges, and where its own levels pointed to a narrower gap. So a place that symmetry doesn't fix is usually taken from those bands, and is only rough.", "The change that spin–orbit coupling makes to the gap is from HSE06 made self-consistent with it.", "In our tests on 16 gaps under 4 eV, HSE06 with the coupling was 0.2 eV narrower than measured on average, and it can be 1 eV narrower in an ionic crystal.", "Coordinates of k are in the reciprocal axes of the conventional cell."], "values": {"band_gap_eV": 3.49, "gap_type": "indirect", "valence_top_at": "K", "conduction_bottom_at": "near k = (0.18, 0, 0.09)", "least_direct_gap_eV": 3.9, "least_direct_gap_at": "near k = (0.18, 0, 0.09)", "band_gap_with_spin_orbit_eV": 2.68, "least_direct_gap_with_spin_orbit_eV": 3.11}, "structure": {"cell": {"a": 4.018, "c": 6.871}, "sites": [["La", "1a", 0, 0, 0], ["Bi", "1b", "1/3", "2/3", 0.4392], ["O", "1a", 0, 0, 0.3504], ["O", "1b", "1/3", "2/3", 0.1002], ["S", "1c", "2/3", "1/3", 0.7193]], "relaxed_in": "r²SCAN", "starting_structure": "a calculated one from the Open Quantum Materials Database"}, "ground_state": {"method": "r²SCAN", "program": "dft", "energy_above_hull_meV_per_atom": 55, "band_gap_eV": 2.93, "band_gap_with_spin_orbit_eV": 2.2, "magnetic_order": "none"}, "run_times": {"this_property": ["HSE06 single point with band energies, 2 runs (5 atoms): 8 s (144 k-points, bands at 1 k-point) and 11 s (48 k-points, bands at 3 k-points) on 16 vCPUs (AMD EPYC).", "HSE06+SOC single point with band energies (5 atoms, 48 k-points, bands at 3 k-points): 46 s on 16 vCPUs (AMD EPYC).", "Together these used 17 vCPU-minutes."]}}